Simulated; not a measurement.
{"formula": "CoRuGaGe", "space_group": "F-43m", "property": "Bader charges", "method": {"name": "r²SCAN, with Bader's analysis of the density", "program": "our DFT code", "known_error": "In our tests on over 100 crystals, our DFT code's and VASP's mean charges of an element differed by 0.01 e in the median, and by about 0.3 e at most, in perchlorates, where our DFT code's match a calculation with all the electrons."}, "notes": ["A Bader charge is not an oxidation state: in a salt it's usually smaller, and in an alloy it also counts how the atoms share the space.", "Our own script averages the atoms' charges, and gives any maximum of the density on a bond between two like atoms of a non-metal or metalloid to those atoms.", "Electrons between the atoms, as in an electride, count as an atom's unless the density has a maximum there.", "The remaining notes are on the crystal's structure and ground state.", "r²SCAN puts the magnetic metals Cr, Fe and Co too low in energy beside many of their compounds, so one that has been made can seem unstable, most of all where that element is among its competing phases.", "r²SCAN can give a metal moments that are too large, or that the real one lacks, and can choose the wrong order."], "caution": "The crystal's structure or ground state is in some doubt; see the notes after the results.", "structure": {"cell": {"a": 5.893}, "sites": [["Co", "4a", 0, 0, 0], ["Ru", "4b", 0.5, 0.5, 0.5], ["Ga", "4c", 0.25, 0.25, 0.25], ["Ge", "4d", 0.75, 0.75, 0.75]], "relaxed_in": "r²SCAN", "starting_structure": "a calculated one from the Alexandria database"}, "values": {"mean_charges_e": {"Co": -0.04, "Ru": -0.68, "Ga": 0.51, "Ge": 0.21}, "mean_basin_volumes_Å3": {"Co": 11.4, "Ru": 16.0, "Ga": 11.0, "Ge": 12.8}}, "ground_state": {"method": "r²SCAN", "program": "our DFT code", "energy_above_hull_meV_per_atom": 138, "magnetic_order": "antiferromagnetic"}, "notes_on_the_results": {"notes": ["The remaining notes are on the crystal's structure and ground state.", "In its magnetic order, a distortion strains the crystal by up to 0.4%, which is averaged out in the structure that is given."]}, "run_times": {"this_property": ["Our DFT code, r²SCAN single point with Bader charges (8 atoms, 864 k-points, spin-polarised): 3.4 min on 4 vCPUs (AMD EPYC)."]}}